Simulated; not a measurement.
{"formula": "EuSe", "space_group": "Fm-3m", "property": "relaxed structure and ground state", "method": {"name": "PBE+D3", "program": "dft", "in_general": "The crystal is relaxed with density functional theory in a plane-wave PAW code, using PBE+D3, with spin. That is PBE, a GGA functional, with the D3(BJ) correction for dispersion forces. DFT starts from a learned potential's guess (PET-MAD or PET-OMat) where that lies near the starting structure, and from the starting structure too where the guess goes far. A few collinear magnetic orders are tried wherever a moment survives, and the relaxation keeps the starting symmetry unless such an order lowers it. All this is at 0 K, for perfectly ordered crystals, without zero-point energy, spin–orbit coupling or a Hubbard U.", "caveats": ["The ground state's runs didn't search the filling of the open d or f shell, so a state of lower energy, perhaps with a gap, may have been missed."]}, "values": {"volume_Å3_per_atom": 27.14, "density_g_per_cm3": 7.06, "formation_energy_eV_per_atom": -2.105, "band_gap_eV": 0.0, "magnetic_order": "ferromagnetic", "net_spin_moment_μB_per_formula_unit": 6.97, "largest_atomic_spin_moment_μB": 6.75}, "structure": {"cell": {"a": 6.01}, "sites": [["Eu", "4a", 0, 0, 0], ["Se", "4b", 0.5, 0.5, 0.5]], "relaxed_in": "PBE+D3", "starting_structure": "a measured one from the Crystallography Open Database", "before_relaxation": {"space_group": "Fm-3m", "cell": {"a": 6.191}, "sites": [["Eu", "4a", 0, 0, 0], ["Se", "4b", 0.5, 0.5, 0.5]]}}, "measured": ["Measured at an unlisted temperature: a = 6.191 Å (Wyckoff, Crystal Structures, volume 1, 1963; COD 9008634). The relaxed volume is 8.5% smaller."], "notes_on_the_results": {"notes": ["Relaxed EuSe: space group Fm-3m, 2 atoms in the primitive cell, 27.14 Å³ per atom, 7.06 g/cm³", "Neighbours: Eu has 6 Se at 3.01 Å [EuSe₆ octahedron]. Se has 6 Eu at 3.01 Å.", "Formation energy: −2.105 eV per atom, from bcc Eu (space group Im-3m, antiferromagnetic in PBE+D3) and trigonal Se (space group P3_121).", "Magnetism: ferromagnetic, with a net moment of 6.97 μB per formula unit (μ₀M = 1.497 T). The pairs that Se bridges at over 140° are Eu–Se–Eu at 6.01 Å (180°). The moments within atomic spheres, whose radii are about 0.4 of each atom's shortest bond and so grow with it, are Eu 6.75, Se −0.06 μB.", "This is the lowest state found from five collinear starts. On the structure relaxed from parallel spins, rougher runs with fewer k-points give the states these energies in meV per Eu, by the share of Eu–Eu pairs that are opposed: parallel, 0; 1/4 at 4.25 Å and half at 6.01 Å, +12.1; 2/3 at 4.25 Å and none at 6.01 Å, +23; half at 4.25 Å and all at 6.01 Å, +27. With each relaxed and with the full k-points, the best other state of short period lies 23 meV per Eu higher. An order that turns over less often, as with two layers up and two down, or unevenly, as with one spin in four, lies closer to parallel spins, at +12.6 meV per Eu with the full k-points, but isn't counted as the best other state. The list leaves out further states, from +30 up.", "Band gap (PBE+D3): none, as the valence and conduction bands overlap, by at least 0.37 eV. The density of states at the Fermi level, averaged over about 0.1 eV, is 0.46 per eV per atom. Its spin polarisation is 80%, in favour of the majority spin. It isn't a half-metal: the minority spin has a gap of 1.98 eV, but the Fermi level lies 0.24 eV above it. But PBE puts europium's filled 4f states too high, which often closes a gap, and makes what is said of the two spins unreliable. The electrons here nearly fill whole bands, so the real crystal may well be a semiconductor."], "on_the_method": {"caveats": ["The density of states at the Fermi level, averaged over about 0.1 eV, is 0.46 per eV per atom. Its spin polarisation is 80%, in favour of the majority spin. It isn't a half-metal: the minority spin has a gap of 1.98 eV, but the Fermi level lies 0.24 eV above it. But PBE puts europium's filled 4f states too high, which often closes a gap, and makes what is said of the two spins unreliable."]}}, "run_times": {"this_calculation": ["PBE+D3 single point, 6 runs (spin-polarised): from 2 s (2 atoms, 1,024 k-points, light settings) to 23 s (8 atoms, 256 k-points, light settings) on 4 vCPUs (Intel Xeon), summing to 62 s.", "PBE+D3 single point (8 atoms, 1,024 k-points, spin-polarised): 42 s on 16 vCPUs (Intel Xeon).", "PBE+D3 relaxation, 2 runs (2 atoms, spin-polarised, 4 steps): 11 s (12×12×12 k-mesh) and 17 s (16×16×16 k-mesh) on 4 vCPUs (Intel Xeon).", "PBE+D3 relaxation (4 atoms, 2,048 k-points, spin-polarised, 4 steps): 1.7 min on 16 vCPUs (Intel Xeon).", "PBE+D3 single point with band energies, 2 runs (2 atoms, 16×16×16 k-mesh, spin-polarised): 7 s (bands at 5 k-points) and 11 s (bands at 145 k-points) on 4 vCPUs (Intel Xeon).", "s-dftd3, D3 dispersion energies at several volumes (2 atoms): 2 s on 4 vCPUs (AMD EPYC).", "Together these used 45 vCPU-minutes."]}}